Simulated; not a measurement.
{"formula": "BaCaCuGe2Si", "space_group": "Fmmm", "property": "electric field gradients and quadrupole couplings", "method": {"name": "r²SCAN", "program": "dft", "known_error": "In our tests on 74 crystals, 83 quadrupole couplings of various elements lay typically 10% from the measured ones, and within 25% four times in five, though small ones can be far off."}, "notes": ["The gradients are for atoms at rest. Vzz is the tensor's principal value of largest size. A coupling is the size of eQVzz/h, for the isotope's tabulated quadrupole moment Q (Stone, IAEA, INDC(NDS)-0833, 2021)."], "caution": "Some of these results are doubtful; see the notes after them.", "structure": {"cell": {"a": 8.402, "b": 9.43, "c": 14.406}, "sites": [["Ba", "8h", 0, 0.2479, 0], ["Ca", "8f", 0.25, 0.25, 0.25], ["Cu", "8i", 0, 0, 0.3287], ["Ge", "16n", 0.2485, 0, 0.4101], ["Si", "8i", 0, 0, 0.1728]], "relaxed_in": "r²SCAN", "starting_structure": "a calculated one from the Open Quantum Materials Database"}, "values": {"sites": {"Ba": {"Vzz_1e21_V_per_m2": 2.98, "asymmetry": 0.45, "isotope": "137Ba", "quadrupole_coupling_size_MHz": 17.0, "highest_NQR_line_MHz": 8.78}, "Ca": {"Vzz_1e21_V_per_m2": -0.38, "asymmetry": 0.27, "isotope": "43Ca", "quadrupole_coupling_size_MHz": 0.371, "highest_NQR_line_MHz": 0.079}, "Cu": {"Vzz_1e21_V_per_m2": 4.67, "asymmetry": 0.1, "Vzz_axis": "along b", "isotope": "63Cu", "quadrupole_coupling_size_MHz": 24.8, "highest_NQR_line_MHz": 12.4}, "Ge": {"Vzz_1e21_V_per_m2": 8.53, "asymmetry": 0.02, "isotope": "73Ge", "quadrupole_coupling_size_MHz": 40.4, "highest_NQR_line_MHz": 6.74}, "Si": {"Vzz_1e21_V_per_m2": -2.55, "asymmetry": 0.74}}}, "ground_state": {"method": "r²SCAN", "program": "dft", "energy_above_hull_meV_per_atom": 29, "magnetic_order": "none"}, "notes_on_the_results": {"notes": ["By Löwdin's projections, Cu's d orbitals hold 9.72 electrons, and dxy + dx²−y² − (dxz + dyz)/2 − dz² is −0.06, with z along the axis of Vzz. These counts move charge from anions to cations, so they compare only between sites with like neighbours, and to about 0.03 electron. A positive imbalance makes Vzz more positive, but uneven p orbitals, which aren't counted, often outweigh it.", "At Ba, Ca, Ge and Si, a coarser mesh of k-points may change the gradient by up to a quarter, or by 0.04 × 10²¹ V/m² where it is small."]}, "run_times": {"this_property": ["r²SCAN single point with electric field gradients, 2 runs (12 atoms): 14 s (360 k-points) and 22 s (720 k-points) on 16 vCPUs (AMD EPYC).", "r²SCAN single point (12 atoms, 360 k-points): 16 s on 16 vCPUs (AMD EPYC).", "Together these used 14 vCPU-minutes."]}}